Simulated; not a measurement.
{"series": "Capture at the levels of Ti_i in β-Si₃N₄", "what_changes": "the charge", "about": "These values are gathered from the members' own records, and the series may have further members that aren't given here. A pair of members is compared in the methods that have both. The methods disagree on it if two put it in opposite orders, each by more than any stated margin, and it's otherwise too close to tell if one is within that margin. Signs are counted likewise. A percentage is null where the mean size is within the margin. Agreement between methods doesn't show that they're right.", "quantities": [{"quantity": "the level above the valence band, in eV", "methods_and_checks": ["DFT, in supercells of 120 to 224 sites, with the screened hybrid HSE06, r²SCAN with 1/ε∞ of exact exchange (DD-r²SCAN), the middle-range hybrid HISS and plain r²SCAN. Each has its own band edges and its own curves, along the line between the two charges' minima. A small v is a vacancy. HSE06's levels passed their lab check, missing 55 measured ones, mostly in Si, Ge and GaN, by 0.13 eV on average (10% of the gap), while HISS's and r²SCAN's failed it. HSE06's differences within a host missed by 0.14 eV, nearly their own mean size, its only three in oxides were about 0.4 eV too shallow, and no gate oxide or silicon nitride was checked."], "members": [{"member": "(+2/+1)", "HSE06": 2.77, "DD-r²SCAN": 3.34, "HISS": 3.37, "r²SCAN": 2.03}, {"member": "(+1/0)", "note": "0 is never the stable charge. Its own record has further notes.", "HSE06": 5.03, "DD-r²SCAN": 5.87, "HISS": 5.94, "r²SCAN": 4.28}, {"member": "(-1/-2)", "note": "-1 is never the stable charge. Its own record has further notes. In Ti_i(-1) the added Ti has taken a site of Si, and the atom between the sites is the Si that it ousted. In Ti_i(-2) the added Ti has taken a site of Si, and the atom between the sites is the Si that it ousted."}]}, {"quantity": "the mean of the two charges' relaxation energies, in eV", "methods_and_checks": ["DFT, in supercells of 120 to 224 sites, with the screened hybrid HSE06, r²SCAN with 1/ε∞ of exact exchange (DD-r²SCAN), the middle-range hybrid HISS and plain r²SCAN. Each has its own band edges and its own curves, along the line between the two charges' minima. A small v is a vacancy. These missed their lab check: 20 in HSE06, mostly in GaN, were too large by 0.17 eV on average (53% of their mean), as an offset and not a factor, though changes within a host were good to 28%."], "members": [{"member": "(+2/+1)", "HSE06": 0.51, "DD-r²SCAN": 0.53, "HISS": 0.54, "r²SCAN": 0.48}, {"member": "(+1/0)", "note": "0 is never the stable charge. Its own record has further notes.", "HSE06": 0.58, "DD-r²SCAN": 0.76, "HISS": 0.69, "r²SCAN": 0.56}, {"member": "(-1/-2)", "note": "-1 is never the stable charge. Its own record has further notes. In Ti_i(-1) the added Ti has taken a site of Si, and the atom between the sites is the Si that it ousted. In Ti_i(-2) the added Ti has taken a site of Si, and the atom between the sites is the Si that it ousted."}]}, {"quantity": "the classical barrier to capturing an electron, in eV, where the level is in the gap and the curves give one under 2.5", "methods_and_checks": ["DFT, in supercells of 120 to 224 sites, with the screened hybrid HSE06, r²SCAN with 1/ε∞ of exact exchange (DD-r²SCAN), the middle-range hybrid HISS and plain r²SCAN. Each has its own band edges and its own curves, along the line between the two charges' minima. A small v is a vacancy. These missed their lab check: half of 16 in HSE06 were 0.12 to 2.3 eV where the measured activation energy is under 0.09, so a high one doesn't show that the real capture is slow."], "members": [{"member": "(+2/+1)", "note": "HSE06's is over 2.5."}, {"member": "(+1/0)", "note": "0 is never the stable charge. Its own record has further notes. HSE06's, DD-r²SCAN's, HISS's and r²SCAN's rest on an extended curve.", "HSE06": 0.02, "HISS": 0.0, "r²SCAN": 0.02}, {"member": "(-1/-2)", "note": "-1 is never the stable charge. Its own record has further notes. In Ti_i(-1) the added Ti has taken a site of Si, and the atom between the sites is the Si that it ousted. In Ti_i(-2) the added Ti has taken a site of Si, and the atom between the sites is the Si that it ousted.", "HSE06": 0.0, "HISS": 0.0, "r²SCAN": 0.0}]}, {"quantity": "the classical barrier to capturing a hole, in eV, where the level is in the gap and the curves give one under 2.5", "methods_and_checks": ["DFT, in supercells of 120 to 224 sites, with the screened hybrid HSE06, r²SCAN with 1/ε∞ of exact exchange (DD-r²SCAN), the middle-range hybrid HISS and plain r²SCAN. Each has its own band edges and its own curves, along the line between the two charges' minima. A small v is a vacancy. These missed their lab check: half of 16 in HSE06 were 0.12 to 2.3 eV where the measured activation energy is under 0.09, so a high one doesn't show that the real capture is slow."], "members": [{"member": "(+2/+1)"}, {"member": "(+1/0)", "note": "0 is never the stable charge. Its own record has further notes. HSE06's is over 2.5."}, {"member": "(-1/-2)", "note": "-1 is never the stable charge. Its own record has further notes. In Ti_i(-1) the added Ti has taken a site of Si, and the atom between the sites is the Si that it ousted. In Ti_i(-2) the added Ti has taken a site of Si, and the atom between the sites is the Si that it ousted. HSE06's is over 2.5. r²SCAN's rests on an extended curve."}]}]}